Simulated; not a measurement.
{"fragment": "tmeda", "formula": "C6H16N2", "covered_by": "Co*, 3 in the cell, or 2.7 a nm²", "abbreviations": {"tmeda": "tetramethylethylenediamine, C6H16N2"}, "face": "CoSi₂(111)", "about": "Part of a network of reactions for the thermal atomic layer deposition of CoSi2 on itself. The slab was cut from the crystal at rev-vdW-DF2's lattice (a = 5.349 Å), and is 10.7 Å thick, with its lowest 50% of atoms held and Si outermost. In rev-vdW-DF2 it had the lowest surface energy of 18 endings of 9 low-index faces that aren't polar, each in its smallest cell, at chemical potentials midway between those of the film's equilibria with its two neighbouring solids. In rev-vdW-DF2's tests of this slab with Cl, CO and an adatom, a finer k-mesh than the energies' moved an energy of adsorption by up to 0.02 eV (1.6%), a wider cell (where the site was the same) by 0.01 eV (1.2%), and more held layers by 0.09 eV (7.5%), where the percentages are of those energies' mean size.", "method": "Plane-wave PAW DFT in our DFT code. rev-vdW-DF2 made the structures and vibrations, from starts that learned potentials proposed, and r²SCAN+rVV10, optB88-vdW and RPBE are single points on those structures. optB88-vdW is close kin to rev-vdW-DF2, so their agreement shows little. RPBE has no dispersion, so it binds large fragments too weakly, to the slab and to each other. A star marks what is adsorbed. Energies are electronic, with no zero-point energy unless they say so. PET-MAD ran with D3 dispersion. The slab is Co36Si72, with its lowest 54 atoms held, in a cell of 1.12 nm² by 27.5 Å, with a dipole correction. Its k-mesh is 2×2 shifted for structures and 3×3 shifted for energies, which are extrapolated from a Gaussian smearing of 0.2 eV. Each energy had a search for lower electronic states. rev-vdW-DF2's also tested for a magnet, and the other methods have spin only where it found one. But r²SCAN+rVV10, which favours magnets, was tried with spin on this layer in any case. In a bond or a structure the slab's atoms are marked (s) and the layer's (l), and z is from the slab's highest atom under the layer alone. Atoms count as bonded within 1.22 times the sum of their covalent radii plus 0.1 Å, and hollows of different stacking aren't told apart. Wavenumbers are with the slab held still, so by the reduced mass the stretch of a bond to one of its atoms is too low, by up to about half where that atom is much the lighter. The layer is held still too, so the stretch of a heavy atom's bond to one of its light atoms can be several times too low. The layer serves as the surface. Its atoms stay near their places in the lowest arrangement found in which all touch the slab, and none of the slab's moves by over about 1.8 Å. Each energy is taken against that layer alone. Whatever the equation names is added to the whole layer. Whether such a layer would form, or last at a process's temperature, isn't tested here.", "the_layer_alone_in_rev-vdW-DF2": {"copies_by_their_bonds": {"Co to 3 Co and 4 Si": 3}}, "known_errors": ["Against 9 binding energies of H, O and small molecules on Ru, Rh and Ir, derived from measurements, the mean absolute error was 0.33 eV (29% of the mean size) in rev-vdW-DF2, 0.49 (43%) in r²SCAN+rVV10, 0.33 (29%) in optB88-vdW and 0.29 (25%) in RPBE. In rev-vdW-DF2, all of them were too strong. RPBE's error is mostly that of NH₃ and two alkanes, which it binds too weakly or not at all. In rev-vdW-DF2, 7 differences between them of over 0.2 eV (0.61 on average) were 25% off, and 100% had the right sign. So rev-vdW-DF2 missed our pass mark (0.2 eV and 25%, with differences under 50% off and 85% right in sign). Trends between faces are barely tested. No measured case had a halogen, a precursor or a large ligand, or was on Mo or a compound.", "That check is of clean faces. Among spectators only two values were checked, water's binding among O on Ru and CO's barrier to burning among O on Rh (with 0.44 of a layer, against the measured 0.5), and the mean absolute error was 0.18 eV (20% of the mean size) in rev-vdW-DF2, 0.33 (37%) in r²SCAN+rVV10, 0.18 (21%) in optB88-vdW and 0.27 (30%) in RPBE. These are too few for a pass.", "A lower arrangement may exist. A fragment that is no step's reactant has seldom had such a start.", "Of 161 random states and tops on covered faces, a search twice as long from another seed found one lower by over 0.1 eV for 29 (18%), by 1.12 eV at most, and only a higher one for 25. It found one for 1 of the 2 that had none.", "In 14 random cases with no spin in the narrower cells, VASP's r²SCAN+rVV10 gave the saddles' heights over their two ends within 0.008 eV of this program's on average (1.0% of their mean size), and 0.04 eV at worst."], "search": "The learned potential PET-MAD relaxed 112 starts, and then 96 changes to the lowest. Another learned potential relaxed the lowest again, with more starts. DFT relaxed 2 of the proposed structures.", "reaction": "tmeda(g) → tmeda*", "its_energy_eV": {"covered": {"rev-vdW-DF2": -2.27, "r²SCAN+rVV10": -2.32, "optB88-vdW": -2.35, "RPBE": -0.62, "range": "1.73 eV, 92% of their mean size (0.08 eV without RPBE)", "signs": "agree"}, "clean": {"rev-vdW-DF2": -1.64, "r²SCAN+rVV10": -1.88, "optB88-vdW": -1.7, "RPBE": 0.05}}, "rise_from_the_clean_face_eV": {"rev-vdW-DF2": -0.63, "r²SCAN+rVV10": -0.45, "optB88-vdW": -0.65, "RPBE": -0.67, "range": "0.22 eV, 37% of their mean size (0.20 eV without RPBE)", "signs": "agree"}, "in_rev-vdW-DF2": {"bonded": "N to 1 Co (×2)", "bonded_on_the_clean_face": "N to 1 Si (×2)", "bonds_to_the_slab_Å": {"N5–Co(l)": [2.08], "N16–Co(l)": [2.11]}, "own_bonds_Å": {"C1–N5": 1.49, "N5–C6": 1.48, "N5–C10": 1.5, "C10–C13": 1.53, "C13–N16": 1.49, "N16–C17": 1.49, "N16–C21": 1.48}, "bader_charge_e": 0.13, "bader_charges_e": {"C1": 0.29, "N5": -0.91, "C6": 0.29, "C10": 0.28, "C13": 0.29, "N16": -0.92, "C17": 0.28, "C21": 0.29}, "work_function_eV": {"the_layer_alone": 4.92, "with_it": 3.24}, "wavenumbers_cm-1": "58 62 76 138 176 184 195 217 221 277 282 309 317 338 344 350 443 455 466 480 528 788 806 863 952 963 994 1004 1036 1057 1083 1088 1117 1137 1163 1167 1211 1215 1275 1298 1335 1376 1385 1393 1410 1412 1419 1421 1425 1429 1432 1437 1442 1443 1452 1460 2866 2876 2880 2881 2883 2891 2953 2970 2993 2994 3008 3010 3036 3037 3046 3048", "moment_of_the_cell_μB": {"the_layer_alone": 2.09, "with_it": 0}, "structure_Å": "C1 0.00 0.00 2.69; H2 -0.61 0.80 2.24; H3 -0.33 -0.96 2.27; H4 -0.14 0.01 3.79; N5 1.43 0.21 2.36; C6 2.21 -0.81 3.11; H7 3.27 -0.79 2.81; H8 2.12 -0.64 4.20; H9 1.81 -1.80 2.86; C10 1.78 1.61 2.79; H11 1.26 1.80 3.75; H12 1.35 2.28 2.03; C13 3.28 1.88 2.96; H14 3.87 1.11 2.45; H15 3.54 1.85 4.03; N16 3.75 3.18 2.40; C17 5.18 3.30 2.79; H18 5.76 2.50 2.31; H19 5.57 4.27 2.46; H20 5.28 3.23 3.89; C21 3.01 4.31 3.02; H22 3.40 5.25 2.61; H23 1.94 4.25 2.77; H24 3.13 4.30 4.12; Co(l) 1.69 -0.05 0.31; Co(l) 3.62 3.33 0.30"}, "doubts": ["Some of these results are doubtful; see the notes after them."], "notes_on_the_results": {"doubts": ["tmeda* has a moment in r²SCAN+rVV10 that differs from rev-vdW-DF2's by over 2 μB, so that energy may include the slab's own magnetism.", "The layer alone has a moment in r²SCAN+rVV10 that differs from rev-vdW-DF2's by over 2 μB, so that energy may include the slab's own magnetism."]}, "run_times": ["a search for a fragment's layers with the learned potential PET-MAD (134 atoms): 1,951 s on 16 vCPUs (AMD EPYC).", "anneals by molecular dynamics, and relaxations with a learned potential, and not DFT (111 atoms): 130 s on one shared H100.", "relaxations with a learned potential, and not DFT, 2 runs (111 to 135 atoms): 1 to 34 s each on one shared H100.", "rev-vdW-DF2 relaxation of a slab in our DFT code, 5 runs (111 to 135 atoms): 163 to 492 s each on 16 vCPUs (AMD EPYC).", "rev-vdW-DF2 single point on a slab in our DFT code, with a search for lower electronic states (111 atoms): 543 s on 32 vCPUs (AMD EPYC).", "a search for a fragment's poses with the learned potential PET-MAD (135 atoms): 1,565 s on 16 vCPUs (AMD EPYC).", "r²SCAN+rVV10 single point on a slab in our DFT code, with a search for lower electronic states, 2 runs (111 to 135 atoms): 398 to 587 s each on 32 vCPUs (AMD EPYC).", "optB88-vdW single point on a slab in our DFT code, with a search for lower electronic states (111 atoms): 260 s on 32 vCPUs (AMD EPYC).", "RPBE single point on a slab in our DFT code, with a search for lower electronic states (111 atoms): 142 s on 32 vCPUs (AMD EPYC).", "rev-vdW-DF2 single point on a slab in our DFT code, with a search for lower electronic states, 2 runs (111 to 135 atoms): 496 to 697 s each on 16 vCPUs (AMD EPYC, Intel Xeon).", "rev-vdW-DF2 force constants of an adsorbate by finite differences in our DFT code, 4 runs (135 atoms): 657 to 1,851 s each on 16 vCPUs (AMD EPYC, Intel Xeon).", "r²SCAN+rVV10 single point on a slab in our DFT code, with a search for lower electronic states (135 atoms): 694 s on 16 vCPUs (Intel Xeon).", "optB88-vdW single point on a slab in our DFT code, with a search for lower electronic states (135 atoms): 198 s on 16 vCPUs (Intel Xeon).", "RPBE single point on a slab in our DFT code, with a search for lower electronic states (135 atoms): 129 s on 16 vCPUs (Intel Xeon)."]}